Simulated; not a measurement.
{"formula": "Cs5OCl2F", "space_group": "Cmc2_1", "property": "orbital make-up of the electronic states", "method": {"name": "r²SCAN+rVV10, with Löwdin's projections of the states", "program": "our DFT code", "known_error": "In our tests on 61 crystals, our DFT code and VASP agreed within 0.05 eV on a centre and 1 point on a share nine times in ten, but another choice of orbitals often changes a share by 10 to 60% of itself, and typically moves a centre by 0.1 eV, or by 0.3 for an early metal's d and 0.7 for a metal's p."}, "notes": ["Our DFT code projects the states on free atoms' orbitals, made orthogonal by Löwdin's method, and our own script averages over energy, so counts and shares are approximate.", "A shell's centre is the mean energy of the middle 80% of its filled states, over all its element's atoms, and its marks are the means around their 10% and 90% points. Its count includes its share of the bonds, so a formally empty shell has one too.", "What a shell has below the lowest energy that is counted, as in the 2s bands of N, O and F, is left out, so its count can be short.", "Energies are from the valence-band top, and states are counted down to −12 eV, or −17 for Cs 5p. A shell may have gaps between its marks, so its centre is a mean and needn't be a level. Weight in a distant band can pull a mark far out, and the centre too.", "The shares of the highest filled and the lowest empty state are means over any states that are degenerate with them. Those within 0.3 eV can differ, since a flatter band nearby can outweigh that state.", "The empty d shell of Cs isn't projected on, so the other atoms' shares take in part of that weight.", "These states are calculated without spin–orbit coupling, which would split Cs 5p.", "The remaining notes are on the crystal's structure and ground state.", "The gap in r²SCAN+rVV10 is typically 20 to 30% too narrow, by our tests."], "caution": "Some of these results are doubtful; see the notes after them.", "structure": {"cell": {"a": 4.492, "b": 19.402, "c": 14.26}, "sites": [["Cs", "4a", 0, -0.0039, 0], ["Cs", "4a", 0, 0.1422, 0.2836], ["Cs", "4a", 0, 0.1908, 0.8952], ["Cs", "4a", 0, 0.2255, 0.6311], ["Cs", "4a", 0, 0.426, 0.2202], ["O", "4a", 0, 0.2844, 0.264], ["Cl", "4a", 0, 0.3651, 0.9773], ["Cl", "4a", 0, 0.3972, 0.5979], ["F", "4a", 0, 0.0421, 0.8231]], "relaxed_in": "r²SCAN+rVV10", "starting_structure": "a calculated one from the Alexandria database"}, "values": {"filled_shells": {"Cs 5p": {"electrons_per_atom": 5.9, "centre_eV": -8.9, "lower_mark_eV": -9.6, "upper_mark_eV": -8.3}, "O 2p": {"electrons_per_atom": 5.4, "centre_eV": -0.18, "lower_mark_eV": -0.5, "upper_mark_eV": -0.1}, "Cl 3p": {"electrons_per_atom": 5.8, "centre_eV": -3.74, "lower_mark_eV": -4.0, "upper_mark_eV": -3.5}, "F 2p": {"electrons_per_atom": 5.8, "centre_eV": -4.09, "lower_mark_eV": -4.9, "upper_mark_eV": -3.8}}, "shares_within_0.3_eV_of_the_valence_band_top_percent": {"O 2p": 88, "the rest": 11}, "shares_within_0.3_eV_of_the_conduction_band_bottom_percent": {"O 2p": 1, "Cl 3p": 1, "the rest": 98}, "shares_of_the_highest_filled_state_percent": {"O 2p": 91, "the rest": 9}, "shares_of_the_lowest_empty_state_percent": {"the rest": 100}}, "ground_state": {"method": "r²SCAN+rVV10", "program": "our DFT code", "energy_above_hull_meV_per_atom": 43, "magnetic_order": "none"}, "notes_on_the_results": {"notes": ["The highest energy at which Cs 5p holds most of the states is −8.21 eV, and the next band begins 3.95 eV above that.", "The rest of the states lies in shells that aren't named, such as most elements' outer s, or in no orbital, as between the atoms. At the conduction-band bottom it is so large that the named shells are a poor description. Most metals' empty p shells aren't projected on, so their neighbours' counts and shares take in part of that weight."]}, "run_times": {"this_property": ["Our DFT code, r²SCAN+rVV10 single point with density of states (18 atoms, 108 k-points, 676-point k-mesh for the density of states): 3.3 min on 16 vCPUs (Intel Xeon)."]}}